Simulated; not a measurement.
{"formula": "Y4PdAg3", "space_group": "P4/mmm", "property": "relaxed structure and formation energy", "method": {"name": "r²SCAN", "program": "dft", "known_error": "On alloys and other crystals with few anions or none in our tests, it missed measured formation enthalpies by 0.05 eV per atom and volumes by 1.5% on average. Its competing phases and elements may have used any of our builds. Put on one zero, their energies agreed within 0.13 meV per atom in nine of ten, but about one magnetic run in fifty ended in another state."}, "notes": ["A learned potential took the relaxation's first steps, and DFT finished it. No distortion of lower symmetry was looked for, except any that an order of spins or orbitals brings, so the crystal may be unstable against one.", "The hull is built from a list of measured and predicted phases of these elements, in the same method. Most of those were relaxed by a learned potential and then loosely by DFT, which in a few left the potential's cell as it was.", "In our tests the cohesive energies of 22 transition metals missed by 0.4 eV per atom on average, and a compound carries its elements' errors in proportion.", "The states at the Fermi level are averaged over about 0.1 eV.", "A label such as Y1 counts that element's sites, in the structure's order.", "The formation energy is relative to hcp Y (ferromagnetic in r²SCAN, unlike the real metal; the moments lower that metal by about 40 meV per Y atom), fcc Pd (ferromagnetic in r²SCAN, unlike the real metal; the moments lower that metal by about 10 meV per Pd atom) and fcc Ag.", "Our list of phases has no other structure of this formula, so none was compared."], "values": {"formation_energy_eV_per_atom": -0.461, "energy_above_hull_meV_per_atom": 11, "cohesive_energy_eV_per_atom": 4.11, "band_gap_eV": 0.0, "states_at_fermi_level_per_eV_per_atom": 0.62, "unenhanced_sommerfeld_coefficient_mJ_per_K2_per_mol_of_atoms": 1.45, "density_g_per_cm3": 7.03, "volume_Å3_per_atom": 23.2, "magnetic_order": "none", "dimensions_of_bonding": 3, "is_polar": false, "nearest_neighbours_Å": {"Y–Pd": 3.05, "Y–Ag": 3.12}, "neighbours": {"Y1": "4 Pd at 3.05 Å, 4 Ag at 3.15 Å and 6 Y (1 at 3.40, 4 at 3.58 and 1 at 3.69 Å)", "Y2": "8 Ag (4 at 3.12 and 4 at 3.13 Å) and 6 Y (4 at 3.58, 1 at 3.67 and 1 at 3.69 Å)", "Pd": "8 Y at 3.05 Å, 2 Ag at 3.57 Å and 4 Pd at 3.58 Å", "Ag1": "8 Y at 3.13 Å and 6 Ag (4 at 3.58 and 2 at 3.66 Å)", "Ag2": "8 Y (4 at 3.12 and 4 at 3.15 Å), 1 Pd at 3.57 Å and 5 Ag (4 at 3.58 and 1 at 3.66 Å)"}, "lowest_mixture_of_other_formulas": [{"formula": "YAg", "space_group": "Pm-3m", "share_of_atoms": 0.75, "formation_energy_eV_per_atom": -0.323, "structure_is_from": "the Materials Project"}, {"formula": "YPd", "space_group": "Cmcm", "share_of_atoms": 0.25, "formation_energy_eV_per_atom": -0.921, "structure_is_from": "the Materials Project"}], "energy_above_that_mixture_meV_per_atom": 11}, "structure": {"cell": {"a": 3.583, "c": 14.454}, "sites": [["Y", "2g", 0, 0, 0.1175], ["Y", "2g", 0, 0, 0.3729], ["Pd", "1c", 0.5, 0.5, 0], ["Ag", "1d", 0.5, 0.5, 0.5], ["Ag", "2h", 0.5, 0.5, 0.2467]], "relaxed_in": "r²SCAN", "before_relaxation": {"source": "a calculated one from the Alexandria database", "space_group": "P4/mmm", "cell": {"a": 3.603, "c": 14.532}, "sites": [["Y", "2g", 0, 0, 0.1171], ["Y", "2g", 0, 0, 0.3724], ["Pd", "1c", 0.5, 0.5, 0], ["Ag", "1d", 0.5, 0.5, 0.5], ["Ag", "2h", 0.5, 0.5, 0.2462]]}}, "notes_on_the_results": {"notes": ["The relaxed crystal is itself among the listed phases, one from Alexandria.", "No lower state came from starting with parallel or opposed spins."]}, "run_times": {"relaxation_and_ground_state": ["The learned potential PET-MAD, first guess at the structure, which DFT may not use (8 atoms): 13 s on 4 vCPUs (Intel Xeon).", "r²SCAN single point, 12 runs: from 8 s (8 atoms, 196 k-points, light settings) to 34 s (16 atoms, 100 k-points, spin-polarised, light settings) on 4 vCPUs (AMD EPYC), summing to 3.4 min.", "r²SCAN relaxation (8 atoms, 256 k-points, 4 steps): 22 s on 4 vCPUs (AMD EPYC).", "r²SCAN single point with band energies (8 atoms, 256 k-points, bands at 141 k-points): 10 s on 16 vCPUs (AMD EPYC).", "Together these used 18 vCPU-minutes."]}}